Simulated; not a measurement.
{"formula": "TiPdSn", "space_group": "F-43m", "property": "large polarons", "method": {"name": "r²SCAN, by Fröhlich's model and Feynman's solution of it, from the band masses, the Born charges and the vibrations at Γ", "program": "dft", "known_error": "In our tests on six simple semiconductors and halides, the electrons' coupling lay within 20% of the value that follows from measurements in five (listed by Devreese, arXiv:cond-mat/0004497) and was half of it in CuCl (whose measured phonon we took from memory), and holes, edges of d or f bands and compounds of Pb, Bi or Po weren't tested."}, "notes": ["Spin–orbit coupling is left out. Where an edge is made of the levels of Sn, other than s levels, it can change that carrier's mass severalfold, and the other values change with the mass.", "Masses are in electron masses, at the polar phonons' energy from each band edge, and α is the Fröhlich coupling. The model leaves out short-range forces, which can trap a carrier whatever its α.", "The remaining notes are on the crystal's structure and ground state.", "In an intermetallic compound, boride, carbide or silicide of a transition metal, the gap in r²SCAN can be too wide as well as too narrow."], "caution": "Some of these results are doubtful; see the notes after them.", "values": {"electron_frohlich_coupling": 0.201, "electron_polaron_binding_meV": 6.1, "electron_polaron_mass_m_e": 0.99, "hole_frohlich_coupling": 0.244, "hole_polaron_binding_meV": 7.4, "hole_polaron_mass_m_e": 1.3, "mean_longitudinal_polar_phonon_meV": 30}, "structure": {"cell": {"a": 6.17}, "sites": [["Ti", "4a", 0, 0, 0], ["Pd", "4c", 0.25, 0.25, 0.25], ["Sn", "4b", 0.5, 0.5, 0.5]], "relaxed_in": "r²SCAN", "starting_structure": "a calculated one from the Materials Project"}, "ground_state": {"method": "r²SCAN", "program": "dft", "energy_above_hull_meV_per_atom": 0, "magnetic_order": "none"}, "notes_on_the_results": {"notes": ["ε∞ is 21.70 and ε₀ is 27.3, and 1/ε∞ − 1/ε₀, as a mean over directions, is 0.00944. The longitudinal polar modes that screen most lie at about 30 meV.", "Electrons, at X: the conductivity mass is 0.96, and α uses ⟨√m⟩² = 1.0. Summed over the polar modes, α is 0.20, and with a mean phonon of 30 meV the length √(ħ/2mω) is 11.3 Å. The polaron is bound by 6.1 meV, and its mass is 0.99. By direction and band, the masses run from about 0.72 to 2.2 or more, so one mass stands for them only roughly.", "Holes, at Γ: the conductivity mass is 1.3, and α uses ⟨√m⟩² = 1.5, over 3 bands. Summed over the polar modes, α is 0.24, and with a mean phonon of 30 meV the length √(ħ/2mω) is 9.3 Å. The polaron is bound by 7.4 meV, and its mass is 1.3. By direction and band, the masses run from about 0.36 to 6.8 or more, so one mass stands for them only roughly.", "Each band within 0.12 eV of an edge is calculated out to 0.4 Å⁻¹ from it, and interpolated smoothly between the calculated directions. The conductivity mass is from the carriers' mean squared speed in those bands, by Boltzmann's weights. Their kT is set to two fifths of the phonons' energy, so that a parabolic band's current would be carried at that energy.", "For the coupling and the range of masses, a band is taken as a parabola in each direction, which understates α and the polaron's mass where it flattens further out. Where it doesn't reach the phonons' energy, the parabola is fitted where it comes nearest to that, and is rough. In the coupling, a split-off band counts by its Boltzmann factor at 300 K, or is left out if it's over 0.04 eV away and flat in some direction. A polaron's mass is the conductivity mass times the factor that Feynman's whole solution gives for the ellipsoid that best fits its band.", "With so narrow a calculated gap, ε∞ and a light band's mass can be far off, and the polarons' values with them."]}, "run_times": {"this_property": ["r²SCAN DFPT Γ-point phonons, permittivity and Born charges with their ground state (3 atoms, 7×7×7 k-mesh, further k-points of its own for the field's response): 11 s on 4 vCPUs (Intel Xeon 6975P-C).", "r²SCAN single point with band energies, 2 runs (3 atoms, 7×7×7 k-mesh): 6 s (bands at 56 k-points) and 6 s (bands at 49 k-points) on 4 vCPUs (AMD EPYC).", "Together these used 92 vCPU-seconds."]}}